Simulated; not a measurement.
{"formula": "CsClF6", "space_group": "R-3m", "property": "effective masses", "method": {"name": "r²SCAN without spin–orbit coupling or phonons, as the bare bands' conductivity masses, averaged over each edge's carriers at 300 K", "program": "The DFT code and BoltzTraP2 26.3.1"}, "notes": ["A carrier's mass is the harmonic mean over directions.", "The distance to the next band is the least at one k-point, among the states within 0.1 eV of the edge.", "Coordinates of k are in the reciprocal axes of the conventional cell.", "The remaining notes are on the crystal's structure and ground state.", "The gap of a halide in r²SCAN is typically 25 to 35% too narrow, by our tests."], "caution": "Some of these results are doubtful; see the notes after them.", "structure": {"cell": {"a": 5.722, "c": 15.165}, "sites": [["Cs", "3a", 0, 0, 0], ["Cl", "3b", 0, 0, 0.5], ["F", "18h", 0.1483, 0.8517, 0.4319]], "relaxed_in": "r²SCAN", "starting_structure": "a calculated one from the Alexandria database"}, "values": {"electron_mass_mₑ": 3.3, "electron_masses_by_direction_mₑ": {"in the ab plane": 2.2, "along c": 36}, "electron_density_of_states_mass_mₑ": 5.0, "effective_density_of_conduction_states_at_300_K_per_cm3": 2.8e+20, "conduction_bottom_at": "zone-boundary point k = (0, 0, 1.5)", "distance_to_the_next_conduction_band_eV": 0.09, "hole_mass_mₑ": 8.5, "hole_masses_by_direction_mₑ": {"in the ab plane": 6.1, "along c": 42}, "hole_density_of_states_mass_mₑ": 21, "effective_density_of_valence_states_at_300_K_per_cm3": 2.4e+21, "valence_top_at": "near k = (0.33, 0.38, 0.24)", "distance_to_the_next_valence_band_eV": 1.5}, "ground_state": {"method": "r²SCAN", "program": "dft", "energy_above_hull_meV_per_atom": 0, "magnetic_order": "none"}, "notes_on_the_results": {"on_the_method": {"known_error": "We have no test on bands as narrow as its electrons' and holes', whose masses depend strongly on the functional, and whose real carriers often hop as small polarons."}}, "run_times": {"this_property": ["r²SCAN single point with band energies, 2 runs (8 atoms, 4×4×4 k-mesh): 5 s (bands at 2 k-points) and 12 s (bands at 44 k-points) on 4 vCPUs (Intel Xeon).", "r²SCAN single point with band energies, 3 runs (8 atoms, 4×4×4 k-mesh): from 4 s to 11 s (both of those: bands at 320 k-points) on 16 vCPUs, summing to 23 s.", "BoltzTraP2, band interpolation and Boltzmann transport (8 atoms, 4 bands, 288 irreducible k-points): 5 s on 4 vCPUs (Intel Xeon).", "Together these used 7.6 vCPU-minutes."]}}